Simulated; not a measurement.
{"formula": "TaWMo4", "space_group": "Cmmm", "property": "relaxed structure and formation energy", "method": {"name": "r²SCAN", "program": "dft", "known_error": "On alloys and other crystals with few anions or none in our tests, it missed measured formation enthalpies by 0.05 eV per atom and volumes by 1.5% on average. Its competing phases and elements may have used any of our builds. Put on one zero, their energies agreed within 0.13 meV per atom in nine of ten, but about one magnetic run in fifty ended in another state."}, "notes": ["A learned potential took the relaxation's first steps, and DFT finished it. No distortion of lower symmetry was looked for, except any that an order of spins or orbitals brings, so the crystal may be unstable against one.", "The values with spin–orbit coupling rest on a further run, with no atom moved. All the others leave it out.", "The hull is built from a list of measured and predicted phases of these elements, in the same method. Most of those were relaxed by a learned potential and then loosely by DFT, which in a few left the potential's cell as it was.", "In our tests the cohesive energies of 22 transition metals missed by 0.4 eV per atom on average, and a compound carries its elements' errors in proportion.", "The states at the Fermi level are averaged over about 0.1 eV.", "A label such as Mo1 counts that element's sites, in the structure's order.", "The formation energy is relative to bcc Ta, bcc W and bcc Mo.", "Our list of phases has no other structure of this formula, so none was compared."], "values": {"formation_energy_eV_per_atom": -0.099, "energy_above_hull_meV_per_atom": 0, "cohesive_energy_eV_per_atom": 6.51, "band_gap_eV": 0.0, "states_at_fermi_level_per_eV_per_atom": 0.44, "unenhanced_sommerfeld_coefficient_mJ_per_K2_per_mol_of_atoms": 1.04, "density_g_per_cm3": 12.95, "volume_Å3_per_atom": 16.0, "magnetic_order": "none", "formation_energy_with_spin_orbit_eV_per_atom": -0.098, "band_gap_with_spin_orbit_eV": 0.0, "states_at_fermi_level_with_spin_orbit_per_eV_per_atom": 0.43, "dimensions_of_bonding": 3, "is_polar": false, "nearest_neighbours_Å": {"Mo–Mo": 2.73, "Ta–Mo": 2.76, "W–Mo": 2.76}, "neighbours": {"Ta": "10 Mo (8 at 2.76 and 2 at 3.16 Å) and 4 W at 3.17 Å", "W": "10 Mo (8 at 2.76 and 2 at 3.16 Å) and 4 Ta at 3.17 Å", "Mo1": "9 Mo (4 at 2.73, 4 at 3.17 and 1 at 3.22 Å), 2 W at 2.76 Å and 3 Ta (2 at 2.76 and 1 at 3.16 Å)", "Mo2": "9 Mo (4 at 2.73, 4 at 3.17 and 1 at 3.21 Å), 2 Ta at 2.76 Å and 3 W (2 at 2.76 and 1 at 3.16 Å)"}, "lowest_mixture_of_other_formulas": [{"formula": "TaMo4", "space_group": "I4/mmm", "share_of_atoms": 0.577, "formation_energy_eV_per_atom": -0.115, "structure_is_from": "Alexandria"}, {"formula": "TaW5Mo6", "space_group": "Immm", "share_of_atoms": 0.308, "formation_energy_eV_per_atom": -0.059, "structure_is_from": "Alexandria"}, {"formula": "Ta2W3Mo4", "space_group": "P-3m1", "share_of_atoms": 0.115, "formation_energy_eV_per_atom": -0.131, "structure_is_from": "Alexandria"}], "energy_above_that_mixture_meV_per_atom": 0}, "structure": {"cell": {"a": 4.489, "b": 9.53, "c": 4.488}, "sites": [["Ta", "2a", 0, 0, 0], ["W", "2c", 0.5, 0, 0.5], ["Mo", "4i", 0, 0.3313, 0], ["Mo", "4j", 0, 0.1683, 0.5]], "relaxed_in": "r²SCAN", "before_relaxation": {"source": "a guess, made by putting other elements into another crystal's structure, and relaxing or resizing it with learned potentials", "space_group": "Cmmm", "cell": {"a": 4.499, "b": 9.556, "c": 4.495}, "sites": [["Ta", "2a", 0, 0, 0], ["W", "2c", 0.5, 0, 0.5], ["Mo", "4i", 0, 0.3299, 0], ["Mo", "4j", 0, 0.1686, 0.5]]}}, "notes_on_the_results": {"notes": ["The relaxed crystal is itself among the listed phases, one built by analogy with a form of VWMo₄.", "No lower state came from starting with parallel spins."]}, "run_times": {"relaxation_and_ground_state": ["The learned potential PET-MAD, first guess at the structure, which DFT may not use (6 atoms): 12 s on 4 vCPUs (AMD EPYC).", "r²SCAN single point, 5 runs (6 atoms): from 7 s (96 k-points, spin-polarised) to 15 s (972 k-points) on 4 vCPUs (AMD EPYC), summing to 54 s.", "r²SCAN relaxation (6 atoms, 420 k-points, 7 steps): 20 s on 4 vCPUs (AMD EPYC).", "r²SCAN single point with band energies (6 atoms, 432 k-points, bands at 370 k-points): 9 s on 16 vCPUs (AMD EPYC).", "r²SCAN single point with density of states (6 atoms, 256 k-points, 2,048-point k-mesh for the density of states): 17 s on 4 vCPUs (AMD EPYC).", "r²SCAN+SOC single point with density of states (6 atoms, 256 k-points, 2,048-point k-mesh for the density of states): 16 s on 16 vCPUs (AMD EPYC).", "Together these used 14 vCPU-minutes."]}}